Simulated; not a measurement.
{"formula": "Cs2U3Se8", "space_group": "C2/m", "property": "effective masses", "method": {"name": "r²SCAN+rVV10 without spin–orbit coupling or phonons, as the bare bands' conductivity masses, averaged over each edge's carriers at 300 K", "program": "The DFT code and BoltzTraP2 26.3.1", "known_error": "We have no test on magnets or on f bands, whose masses depend strongly on the functional."}, "notes": ["A carrier's mass is the harmonic mean over directions.", "The distance to the next band is the least at one k-point, among the states within 0.1 eV of the edge.", "A density-of-states mass is that of one band with both spins which would hold as many carriers.", "The moments are held in their order, which a real crystal may have lost at 300 K. Another order, even of nearly the same energy, can halve or double a heavy mass.", "Values are capped at 50 mₑ. A heavier mass is only rough, and the interpolation's noise can make it far too light.", "In reality an actinide's 5f bands are much changed by spin–orbit coupling and by correlation, which are left out, so the figures for any edge that is made of them are only a rough guide.", "Coordinates of k are in the reciprocal axes of the conventional cell.", "The remaining notes are on the crystal's structure and ground state.", "A partly filled 5f shell has several states in r²SCAN, and a calculation can end in one that is up to 0.1 eV per atom above the lowest, with another gap and another ranking of the magnetic orders.", "The ground state's moments on uranium are the spins alone, without the orbital moments that spin–orbit coupling brings. The real moments on uranium, and their order, may be quite different, or they may vanish.", "r²SCAN puts the filled 5f levels of uranium too high and the empty ones too low, so the real gap may be much wider than r²SCAN's.", "The ground state's two gaps alone don't show whether spin–orbit coupling has inverted the bands.", "r²SCAN+rVV10 can choose the wrong magnetic order, or give one to a crystal that really has none."], "caution": "Some of these results are doubtful; see the notes after them.", "structure": {"cell": {"a": 17.098, "b": 8.382, "c": 7.209, "beta": 107.27}, "sites": [["Cs", "4i", 0.2644, 0, 0.8311], ["U", "2a", 0, 0, 0], ["U", "4h", 0, 0.2585, 0.5], ["Se", "4i", 0.0917, 0, 0.3944], ["Se", "4i", 0.3985, 0, 0.5372], ["Se", "8j", 0.0892, 0.2289, 0.887]], "relaxed_in": "r²SCAN+rVV10", "starting_structure": "a calculated one from the Alexandria database"}, "values": {"electron_mass_mₑ": 0.77, "electron_masses_by_direction_mₑ": {"along b": 0.26, "at 5° from c": "over 50", "at 5° from the normal to the bc plane": "over 50"}, "electron_density_of_states_mass_mₑ": 3.6, "effective_density_of_conduction_states_at_300_K_per_cm3": 1.7e+20, "conduction_bottom_at": "zone-boundary point k = (0.5, 0.5, −0.5)", "distance_to_the_next_conduction_band_of_its_spin_eV": 0.33, "distance_to_the_conduction_bottom_of_the_other_spin_eV": 0.35, "hole_mass_mₑ": 1.3, "hole_masses_by_direction_mₑ": {"along b": 0.44, "along c": 19, "normal to the bc plane": "over 50"}, "hole_density_of_states_mass_mₑ": 2.8, "effective_density_of_valence_states_at_300_K_per_cm3": 1.2e+20, "valence_top_at": "zone-boundary point k = (0.5, 0.5, −0.5)", "distance_to_the_next_valence_band_of_its_spin_eV": 0.46, "distance_to_the_valence_top_of_the_other_spin_eV": 0.76}, "ground_state": {"method": "r²SCAN+rVV10", "program": "dft", "energy_above_hull_meV_per_atom": 63, "magnetic_order": "ferrimagnetic"}, "notes_on_the_results": {"notes": ["Spin–orbit coupling, which is left out, takes much of r²SCAN+rVV10's gap, so the real masses may be far from these, and even several times lighter.", "Electrons, whose edge lies at the zone-boundary point k = (0.5, 0.5, −0.5): 0.26 mₑ along b, 710 at 5° from c and 2600 at 5° from the normal to the bc plane, with a harmonic mean of 0.77. Their density-of-states mass, that of one band with both spins which would hold as many carriers as all their valleys do, is 3.64 mₑ. At the edge's own wavevector, the next band of its spin lies 0.55 eV higher. Among the states within 0.1 eV of the edge, that vertical distance falls to about 0.33 eV. The other spin's edge lies about 0.35 eV higher.", "Holes, whose edge lies at the zone-boundary point k = (0.5, 0.5, −0.5): 0.44 mₑ along b, 18.6 along c and 14000 normal to the bc plane, with a harmonic mean of 1.29. Their density-of-states mass, that of one band with both spins which would hold as many carriers as all their valleys do, is 2.77 mₑ. At the edge's own wavevector, the next band of its spin lies 0.57 eV lower. Among the states within 0.1 eV of the edge, that vertical distance falls to about 0.46 eV. The other spin's edge lies about 0.76 eV lower.", "The gap of these bands, 0.11 eV, is well under HSE06's, 0.41, so a light band's mass is probably too light.", "The remaining notes are on the crystal's structure and ground state.", "Against the structure on which the magnetic orders were first compared, the lowest one's relaxation shifts atoms by up to 0.09 Å."]}, "run_times": {"this_property": ["r²SCAN+rVV10 single point with band energies, 7 runs (13 atoms, 80 k-points, spin-polarised): from 39 s (bands at 37 k-points) to 3.4 min (bands at 320 k-points) on 16 vCPUs (Intel Xeon), summing to 12 min.", "BoltzTraP2, band interpolation and Boltzmann transport (13 atoms, 4 bands, 759 irreducible k-points): 20 s on 4 vCPUs (Intel Xeon).", "Together these used 3.3 vCPU-hours."]}}